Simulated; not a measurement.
{"formula": "CaP6N12H4", "space_group": "Cmce", "property": "band gap under pressure", "method": {"name": "r²SCAN, from cells of slightly less and more volume with the shape and atoms relaxed, at 0 K", "program": "dft", "known_error": "In our tests of r²SCAN on nine mostly stiff crystals without moments, the gap's dE/d ln V was on average 1.0 eV from the measured one and its dE/dP 7 meV per GPa, though a soft crystal's error per GPa can be many times that."}, "notes": ["The remaining notes are on the crystal's structure and ground state.", "The gap in r²SCAN is typically 20 to 30% too narrow, by our tests."], "structure": {"cell": {"a": 8.618, "b": 4.91, "c": 22.331}, "sites": [["Ca", "4a", 0, 0, 0], ["P", "8f", 0, 0.0816, 0.2869], ["P", "16g", 0.164, 0.0051, 0.5936], ["N", "8f", 0, 0.0998, 0.4311], ["N", "8f", 0, 0.0968, 0.7725], ["N", "16g", 0.1501, 0.009, 0.3307], ["N", "16g", 0.1946, 0.185, 0.0728], ["H", "16g", 0.2548, 0.001, 0.6904]], "relaxed_in": "r²SCAN", "starting_structure": "a calculated one from the Materials Project"}, "values": {"gap_slope_with_pressure_meV_per_GPa": 39.4, "gap_slope_with_log_volume_eV": -4.03, "least_direct_gap_slope_with_log_volume_eV": -4.03, "hydrostatic_bulk_modulus_GPa": 102}, "ground_state": {"method": "r²SCAN", "program": "dft", "energy_above_hull_meV_per_atom": 0, "band_gap_eV": 4.78, "magnetic_order": "none"}, "notes_on_the_results": {"notes": ["With 2% less and more volume (steps of 0.02 in ln V), and the shape and atoms relaxed, the pressure changes by +2.13 and −1.97 GPa, which is a bulk modulus of 102 GPa. Each 1% of volume changes a by 0.29%, b by 0.25% and c by 0.46%.", "The r²SCAN gap changes by +81 meV when squeezed and by −81 meV when stretched, so dE/d ln V is −4.03 eV and dE/dP is 39.4 meV per GPa.", "The gap stays direct, so the least direct gap has nearly the same slope."]}, "run_times": {"this_property": ["r²SCAN relaxation in a fixed cell, 6 runs (46 atoms, 96 k-points): from 23 s (3 steps) to 47 s (7 steps) on 16 vCPUs (AMD EPYC), summing to 3.6 min.", "r²SCAN single point with band energies, 3 runs (46 atoms, 25 k-points, bands at 31 k-points): 13 to 22 s each on 16 vCPUs (AMD EPYC), summing to 49 s.", "Together these used 71 vCPU-minutes."]}}